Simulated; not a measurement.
{"formula": "Cs2BaP2O6", "space_group": "R-3m", "property": "spin–orbit splittings at the band edges", "method": {"name": "r²SCAN with spin–orbit coupling", "program": "dft", "known_error": "In our tests on 11 semiconductors with no atom heavier than tellurium, r²SCAN's split-off energies were typically 5% under the measured ones (in Carrier and Wei, arXiv:cond-mat/0403409), while its gaps are usually too narrow, and its spin splittings have had only one test against measurement (Sakano et al., arXiv:1205.3005)."}, "notes": ["The bands, and so the gap, were made self-consistent with spin–orbit coupling, with no atom moved.", "The crystal has an inversion, which with time reversal keeps every level twofold, so no band's spins are split.", "Coordinates of k are in the reciprocal axes of the conventional cell.", "The remaining notes are on the crystal's structure and ground state.", "The gap in r²SCAN is typically 20 to 30% too narrow, by our tests."], "values": {"r²SCAN_gap_without_the_coupling_eV": 5.26, "r²SCAN_gap_with_the_coupling_eV": 5.26, "valence_top_at": "zone-boundary point k = (0, 0, 1.5)", "conduction_bottom_at": "Γ", "valence_spin_splitting_meV": 0, "valence_spin_splitting_coefficient_α_eV_Å": 0, "conduction_spin_splitting_meV": 0, "conduction_spin_splitting_coefficient_α_eV_Å": 0}, "structure": {"cell": {"a": 6.33, "c": 18.273}, "sites": [["Cs", "6c", 0, 0, 0.2297], ["Ba", "3a", 0, 0, 0], ["P", "6c", 0, 0, 0.44], ["O", "18h", 0.1343, 0.8657, 0.5841]], "relaxed_in": "r²SCAN", "starting_structure": "a calculated one from the Alexandria database"}, "ground_state": {"method": "r²SCAN", "program": "dft", "energy_above_hull_meV_per_atom": 10, "magnetic_order": "none"}, "notes_on_the_results": {"notes": ["Without the coupling, neither edge is a threefold level that lies clear of the other bands, so no split-off energy is given."]}, "run_times": {"this_property": ["r²SCAN+SOC single point with band energies (11 atoms, 4×4×4 k-mesh, with a search for the band edges over many further k-points): 9 s on 16 vCPUs (Intel Xeon)."]}}